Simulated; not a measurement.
{"formula": "NaTl2RuCl6", "space_group": "Fm-3m", "property": "magnetic ground state among collinear orders", "method": {"name": "r²SCAN+rVV10", "program": "dft", "known_error": "On insulators without a U in our tests, it told rightly whether a magnet has a net moment or is an antiferromagnet in 124 of 135, missed measured ordered moments by 0.4 μB on average, and gave an order to 9 of 22 that really have none. Its competing phases and elements may have used any of our builds. Put on one zero, their energies agreed within 0.13 meV per atom in nine of ten, but about one magnetic run in fifty ended in another state."}, "notes": ["The moments are spins alone, and a site's is that within a sphere whose radius is about 0.4 of its atom's shortest bond. That holds only a third to three quarters of a 4d or 5d ion's spin.", "The values with spin–orbit coupling rest on a further run, with no atom moved and the spins started along c. All the others leave it out.", "Without a U, the gap in r²SCAN+rVV10 of a compound with moments on an open d shell can be several times too narrow.", "The magnetic orders were compared without spin–orbit coupling, which is strong on Ru, and can change which is lowest."], "caution": "Some of these results are doubtful; see the notes after them.", "structure": {"cell": {"a": 9.983}, "sites": [["Na", "4a", 0, 0, 0], ["Tl", "8c", 0.25, 0.25, 0.25], ["Ru", "4b", 0.5, 0.5, 0.5], ["Cl", "24e", 0.2643, 0, 0]], "relaxed_in": "r²SCAN+rVV10", "starting_structure": "a calculated one from the Alexandria database"}, "values": {"magnetic_order": "ferromagnetic", "kind_of_order_is_decided_in_this_method": false, "net_moment_μB_per_formula_unit": 1.0, "magnetisation_T": 0.047, "site_moments_μB": {"Ru": 0.72}, "with_spin_orbit": {"sizes_of_spin_moments_μB": {"Ru": 0.71}, "net_spin_moment_μB_per_formula_unit": 0.99}, "without_it_on_the_same_k_points": {"sizes_of_spin_moments_μB": {"Ru": 0.72}, "net_spin_moment_μB_per_formula_unit": 1.0}, "list_of_orders_from_another_structure_or_filling": [{"order": "spins opposed in all of the Ru–Ru pairs at 7.05 Å", "energy_meV_per_magnetic_atom": -5.2}, {"order": "spins opposed in 2/3 of the Ru–Ru pairs at 7.05 Å", "energy_meV_per_magnetic_atom": -3.2}, {"order": "spins opposed in 1/3 of the Ru–Ru pairs at 7.05 Å", "energy_meV_per_magnetic_atom": -1.8}, {"order": "parallel spins", "energy_meV_per_magnetic_atom": 0}]}, "ground_state": {"method": "r²SCAN+rVV10", "program": "dft", "energy_above_hull_meV_per_atom": 38}, "notes_on_the_results": {"notes": ["Opposed spins lay about as low or lower in the rougher runs, and that order may not have been relaxed in the structure by which parallel spins then gained, so the kind of order isn't decided.", "By their coarse meshes of k-points, the list's energies can be several meV off.", "The runs in the list of orders had another structure, spin state or filling of the orbitals than the ground state, so their energies don't measure the coupling of its spins.", "This is the lowest state found from 13 collinear starts. The list's distances and energies, per Ru, are from rougher runs with fewer k-points, on one structure close to the final one. With the two compared states relaxed and with the full k-points, the best other state (spins opposed in 2/3 of the pairs at 7.05 Å) lies 11.5 meV per Ru higher.", "Parallel spins gain 100 meV per Ru on leaving the crystal's symmetry, under which the electrons share a degenerate level's orbitals equally. That comes from filling some of those orbitals rather than others, together with the distortion, and mostly from the filling if the atoms hardly move.", "A distortion to a lower symmetry strains the crystal by up to 0.4% and shifts atoms by up to 0.03 Å, which is averaged out in the structure that is given."]}}